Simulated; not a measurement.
{"formula": "NiAuF", "space_group": "Cmc2_1", "property": "altermagnetism and spin splitting", "method": {"name": "r²SCAN", "program": "The DFT code and BoltzTraP2 26.3.1", "known_error": "Its classing of a given order agreed with a second analysis for all 137 antiferromagnets in our tests, and r²SCAN overstated the largest splitting by 40% in the one metal that we set against photoemission (Yang et al., arXiv:2405.12575)."}, "notes": ["The remaining notes are on the crystal's structure and ground state.", "Without a U, r²SCAN can turn an insulating oxide or halide with moments into a metal.", "r²SCAN can give a metal moments that are too large, or that the real one lacks, and can choose the wrong order."], "values": {"is_altermagnet": true, "largest_spin_moment_within_a_sphere_μB": 1.39, "wave_type": "d", "mean_splitting_in_the_top_1_eV_of_filled_states_eV": 0.03, "mean_splitting_in_the_bottom_1_eV_of_empty_states_eV": 0.066, "largest_splitting_in_those_filled_states_eV": 0.121, "largest_spin_polarisation_of_a_current_percent": 24, "is_clearly_below_other_sorts_of_order": true, "best_other_order_less_best_altermagnet_meV_per_magnetic_atom": 16}, "structure": {"cell": {"a": 2.806, "b": 12.073, "c": 5.212}, "sites": [["Ni", "4a", 0, 0.1529, 0], ["Au", "4a", 0, 0.4777, 0.2005], ["F", "4a", 0, 0.2644, 0.7041]], "relaxed_in": "r²SCAN", "starting_structure": "a calculated one from the Alexandria database"}, "ground_state": {"method": "r²SCAN", "program": "dft", "energy_above_hull_meV_per_atom": 277, "magnetic_order": "antiferromagnetic"}, "notes_on_the_results": {"notes": ["In the calculated order, spins are parallel out to 2.81 Å, and opposed in all of the Ni–Ni pairs at 3.78 Å and in all at 4.52 Å. The real crystal's pattern can be another.", "It is an altermagnet, of d-wave type. No translation or inversion takes one spin's atoms to the other's, but a twofold screw rotation does. So the two spins' bands are split, with a sign that changes across two surfaces through Γ. Of the orders that were searched, the best that isn't an altermagnet lies 16 meV per Ni higher. That compares the best order of each sort on the structure and k-points of the search's rougher runs, and so leaves out what each gains by relaxing. An order that alternates from cell to cell is no altermagnet. For each of the 5 distinct ways to double the cell, the one that is most like this order was also run, with no atom moved from this order's own relaxed structure. The lowest of those, which alternates across the (001) planes, lies 24 meV per Ni higher. The energy that is given for the best other order counts the lowest of the doubled cells too.", "The splittings leave out spin–orbit coupling, and are between each band and the same band of the other spin at its k-point. A mean splitting is over a mesh of 1,009 k-points that is skewed to keep off the planes where symmetry allows no splitting. The largest splitting found in the top 1 eV of the filled states is 0.12 eV, between −0.07 and +0.05 eV from the Fermi level, at a point near k = (0.47, 0.5, 0.21). Bands are paired in order of energy, which understates a splitting where they cross. By BoltzTraP2, at 300 K and with one relaxation time for both spins, a current is polarised by up to 24%, one way roughly along [0 1 3] and the other way roughly along [0 1 −3]. Here k is in the reciprocal axes of the conventional cell."]}, "run_times": {"this_property": ["r²SCAN single point with band energies (6 atoms, 960 k-points, bands at 504 k-points, spin-polarised): 37 s on 16 vCPUs (AMD EPYC).", "BoltzTraP2, band interpolation and Boltzmann transport for one spin (6 atoms, 3 bands, 667 irreducible k-points): 5 s on 16 vCPUs (AMD EPYC).", "r²SCAN single point, 2 runs (spin-polarised): 41 s (6 atoms, 480 k-points) and 61 s (12 atoms, 240 k-points) on 4 vCPUs (AMD EPYC).", "r²SCAN single point, 4 runs (12 atoms, 240 k-points, spin-polarised): 24 to 38 s each on 16 vCPUs (AMD EPYC), summing to 1.9 min.", "Together these used 48 vCPU-minutes."]}}